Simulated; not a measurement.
{"formula": "CoSO4", "space_group": "P3_121", "property": "altermagnetism and spin splitting", "method": {"name": "r²SCAN+U (U = 2.3 eV on Co)", "program": "dft", "known_error": "Its classing of a given order agreed with a second analysis for all 137 antiferromagnets in our tests, so it is as sure as the calculated order and structure."}, "notes": ["These values belong to the calculated collinear order, which may well not be the real one, and another order would have others.", "The remaining notes are on the crystal's structure and ground state.", "In our tests on oxides, the gap in r²SCAN with a U missed measured ones by 0.5 eV on average, and was about as often too wide as too narrow.", "r²SCAN+U can choose the wrong magnetic order, or give one to a crystal that really has none."], "values": {"is_altermagnet": false, "largest_spin_moment_within_a_sphere_μB": 2.55}, "measured": ["Measured on CoSO4 (β, Pnma): ordered moment 3.2 μB (powder, for Co, non-collinear antiferromagnetic state, low temperature, neutron diffraction).", "Measured on CoSO4 (β, Pnma): ordered moment 3.84 μB (for Co, 4.2 K, neutron diffraction)."], "structure": {"cell": {"a": 4.879, "c": 11.536}, "sites": [["Co", "3a", 0.4641, 0, "1/3"], ["S", "3b", 0.4556, 0, "5/6"], ["O", "6c", 0.062, 0.6592, 0.2694], ["O", "6c", 0.1406, 0.7233, 0.8079]], "relaxed_in": "r²SCAN+U (U = 2.3 eV on Co)", "starting_structure": "a calculated one from the Alexandria database"}, "ground_state": {"method": "r²SCAN+U", "program": "dft", "energy_above_hull_meV_per_atom": 42, "magnetic_order": "antiferromagnetic"}, "notes_on_the_results": {"notes": ["In the calculated order, spins are opposed in 1/3 of the Co–Co pairs at 4.56 Å and in 2/3 at 4.88 Å. The real crystal's pattern can be another.", "It isn't an altermagnet, since a translation takes one spin's atoms to the other's, which makes the two spins' bands the same at every k-point. None of the orders that were searched is one.", "The remaining notes are on the crystal's structure and ground state.", "The crystal lies 42 meV per atom above another structure of this formula, one from the Materials Project in space group Cmcm."]}}